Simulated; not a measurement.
{"formula": "Rb3EuV2O8", "space_group": "P-3m1", "property": "relaxed structure and formation energy", "method": {"name": "r²SCAN", "program": "dft", "known_error": "On oxides and halides in our tests, it missed measured formation enthalpies by 0.07 eV per atom and volumes by 1% on average. Its competing phases and elements may have used any of our builds. Put on one zero, their energies agreed within 0.13 meV per atom in nine of ten, but about one magnetic run in fifty ended in another state."}, "notes": ["A learned potential took the relaxation's first steps, and DFT finished it. No distortion of lower symmetry was looked for, except any that an order of spins or orbitals brings, so the crystal may be unstable against one.", "The hull is built from a list of measured and predicted phases of these elements, in the same method. Most of those were relaxed by a learned potential and then loosely by DFT, which in a few left the potential's cell as it was.", "In our tests the cohesive energies of 22 transition metals missed by 0.4 eV per atom on average, and a compound carries its elements' errors in proportion.", "A label such as Rb1 counts that element's sites, in the structure's order.", "The formation energy is relative to bcc Rb, distorted bcc Eu (antiferromagnetic in r²SCAN), bcc V and O₂ molecules.", "Our list of phases has no other structure of this formula, so none was compared.", "r²SCAN puts Eu's filled 4f levels too high, which narrows the gap of a compound of divalent Eu or closes it, and its volume can be 5% too small. It also binds trivalent Eu too weakly, by about 0.6 eV for each Eu atom beyond its usual error, in our test against measurement.", "Beside the open 4f shell of trivalent Ce, Eu or Yb, the gap in r²SCAN usually opens at the 4f levels, and was 4 to 8 times too narrow in our tests on five oxides.", "r²SCAN can choose the wrong magnetic order, or give one to a crystal that really has none."], "caution": "Some of these results are doubtful; see the notes after them.", "structure": {"cell": {"a": 6.066, "c": 7.85}, "sites": [["Rb", "1a", 0, 0, 0], ["Rb", "2d", "1/3", "2/3", 0.3043], ["Eu", "1b", 0, 0, 0.5], ["V", "2d", "1/3", "2/3", 0.7479], ["O", "2d", "1/3", "2/3", 0.9579], ["O", "6i", 0.1779, 0.8221, 0.6726]], "relaxed_in": "r²SCAN", "before_relaxation": {"source": "a calculated one, made by putting other elements into a structure from the Materials Project or the Crystallography Open Database and relaxing it with the learned potential PET-OMat", "space_group": "P-3m1", "cell": {"a": 6.186, "c": 7.991}, "sites": [["Rb", "1a", 0, 0, 0], ["Rb", "2d", "1/3", "2/3", 0.3017], ["Eu", "1b", 0, 0, 0.5], ["V", "2d", "1/3", "2/3", 0.7471], ["O", "2d", "1/3", "2/3", 0.9578], ["O", "6i", 0.1777, 0.8223, 0.6723]]}}, "values": {"formation_energy_eV_per_atom": -2.658, "energy_above_hull_meV_per_atom": 0, "cohesive_energy_eV_per_atom": 5.26, "band_gap_eV": 0.69, "gap_is_direct": false, "least_direct_gap_eV": 0.78, "density_g_per_cm3": 4.24, "volume_Å3_per_atom": 17.86, "magnetic_order": "ferromagnetic", "kind_of_order_is_decided_in_this_method": false, "net_moment_μB_per_formula_unit": 6.0, "dimensions_of_bonding": 3, "is_polar": false, "nearest_neighbours_Å": {"V–O": 1.65, "Eu–O": 2.31, "Rb–O": 2.72}, "neighbours": {"Rb1": "12 O (6 at 3.18 and 6 at 3.52 Å)", "Rb2": "10 O (1 at 2.72, 6 at 3.04 and 3 at 3.32 Å)", "Eu": "6 O at 2.31 Å [EuO₆ octahedron]", "V": "4 O (1 at 1.65 and 3 at 1.74 Å) [VO₄ tetrahedron]", "O1": "1 V at 1.65 Å and 4 Rb (1 at 2.72 and 3 at 3.52 Å)", "O2": "1 V at 1.74 Å, 1 Eu at 2.31 Å and 4 Rb (2 at 3.04, 1 at 3.18 and 1 at 3.32 Å)"}, "shortest_distances_of_other_pairs_Å": {"Rb–V": 3.48, "Rb–Eu": 3.82}, "lowest_mixture_of_other_formulas": [{"formula": "Rb4V2O7", "space_group": "C2/m", "share_of_atoms": 0.696, "formation_energy_eV_per_atom": -2.46, "structure_is_by_analogy": true}, {"formula": "EuVO4", "space_group": "I4_1/amd", "share_of_atoms": 0.214, "formation_energy_eV_per_atom": -2.981, "structure_is_from": "the Materials Project"}, {"formula": "Eu2O3", "space_group": "Ia-3", "share_of_atoms": 0.089, "formation_energy_eV_per_atom": -3.137}], "energy_above_that_mixture_meV_per_atom": -26}, "notes_on_the_results": {"notes": ["Through its 6 O, Eu shares corners with 6 V. Through its 4 O, V shares corners with 3 Eu. That count leaves out Rb.", "The relaxed crystal is itself among the listed phases, one built by analogy with a form of Rb₃YV₂O₈.", "Its Eu has a moment of about 6 μB, which marks it as trivalent, or nearly so. The real trivalent ion has no moment in its ground state, since its orbital moment, which is left out here, cancels its spin. r²SCAN also puts its one empty majority-spin 4f level at or just above the Fermi level, which closes any real gap or makes it far too narrow.", "The magnetic order is undecided, since the lowest states are too close to rank with confidence.", "The band gap is indirect, from M to Γ. Both edges of the gap belong to the majority spin. The least direct gap within one spin lies at M."]}, "run_times": {"relaxation_and_ground_state": ["r²SCAN single point, 4 runs (14 atoms, spin-polarised): from 15 s (36 k-points) to 30 s (144 k-points) on 4 vCPUs (Intel Xeon), summing to 80 s.", "r²SCAN single point, 4 runs (28 atoms, spin-polarised): from 12 s to 35 s (both of those: 72 k-points, light settings) on 16 vCPUs, summing to 74 s.", "r²SCAN relaxation (14 atoms, 100 k-points, spin-polarised, 6 steps): 10 s on 16 vCPUs (AMD EPYC).", "r²SCAN single point with band energies, 2 runs (14 atoms, 144 k-points, spin-polarised): 10 s (bands at 22 k-points) and 13 s (bands at 84 k-points) on 16 vCPUs (Intel Xeon).", "Together these used 34 vCPU-minutes."]}}